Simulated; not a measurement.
{"formula": "Zr2CuN", "space_group": "Cmcm", "property": "electric field gradients and quadrupole couplings", "method": {"name": "r²SCAN", "program": "dft", "known_error": "In our tests on 74 crystals, 83 quadrupole couplings of various elements lay typically 10% from the measured ones, and within 25% four times in five, though small ones can be far off."}, "notes": ["The gradients are for atoms at rest. Vzz is the tensor's principal value of largest size. A coupling is the size of eQVzz/h, for the isotope's tabulated quadrupole moment Q (Stone, IAEA, INDC(NDS)-0833, 2021). A site's number counts its element's sites in the structure's order."], "caution": "Some of these results are doubtful; see the notes after them.", "values": {"sites": {"Zr1": {"Vzz_1e21_V_per_m2": 5.42, "asymmetry": 0.42, "isotope": "91Zr", "quadrupole_coupling_size_MHz": 23.1, "highest_NQR_line_MHz": 6.7}, "Zr2": {"Vzz_1e21_V_per_m2": -4.85, "asymmetry": 0.29, "isotope": "91Zr", "quadrupole_coupling_size_MHz": 20.7, "highest_NQR_line_MHz": 6.1}, "Cu": {"Vzz_1e21_V_per_m2": 3.82, "asymmetry": 0.58, "Vzz_axis": "along a", "isotope": "63Cu", "quadrupole_coupling_size_MHz": 20.3, "highest_NQR_line_MHz": 10.7}, "N": {"Vzz_1e21_V_per_m2": -0.96, "asymmetry": 0.51, "isotope": "14N", "quadrupole_coupling_size_MHz": 0.477, "highest_NQR_line_MHz": 0.418}}}, "structure": {"cell": {"a": 3.247, "b": 16.5, "c": 4.465}, "sites": [["Zr", "4c", 0, 0.0983, 0.25], ["Zr", "4c", 0, 0.2902, 0.25], ["Cu", "4c", 0, 0.46, 0.25], ["N", "4c", 0, 0.6948, 0.25]], "relaxed_in": "r²SCAN", "starting_structure": "a calculated one from the Alexandria database"}, "ground_state": {"method": "r²SCAN", "program": "dft", "energy_above_hull_meV_per_atom": 36, "magnetic_order": "none"}, "notes_on_the_results": {"notes": ["By Löwdin's projections, Cu's d orbitals hold 9.66 electrons, and dxy + dx²−y² − (dxz + dyz)/2 − dz² is −0.03, with z along the axis of Vzz. These counts move charge from anions to cations, so they compare only between sites with like neighbours, and to about 0.03 electron. A positive imbalance makes Vzz more positive, but uneven p orbitals, which aren't counted, often outweigh it.", "At Zr1, Zr2 and N, a coarser mesh of k-points may change the gradient by up to a quarter, or by 0.04 × 10²¹ V/m² where it is small."]}, "run_times": {"this_property": ["r²SCAN single point with electric field gradients, 2 runs (8 atoms): 11 s (1,620 k-points) and 24 s (3,240 k-points) on 16 vCPUs (AMD EPYC).", "r²SCAN single point (8 atoms, 720 k-points): 25 s on 4 vCPUs (AMD EPYC).", "Together these used 11 vCPU-minutes."]}}